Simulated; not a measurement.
{"formula": "CaAg2Zn", "space_group": "Pnma", "property": "electric field gradients and quadrupole couplings", "method": {"name": "r²SCAN", "program": "dft", "known_error": "In our tests on 74 crystals, 83 quadrupole couplings of various elements lay typically 10% from the measured ones, and within 25% four times in five, though small ones can be far off."}, "notes": ["The gradients are for atoms at rest. Vzz is the tensor's principal value of largest size. A coupling is the size of eQVzz/h, for the isotope's tabulated quadrupole moment Q (Stone, IAEA, INDC(NDS)-0833, 2021)."], "caution": "Some of these results are doubtful; see the notes after them.", "structure": {"cell": {"a": 7.927, "b": 7.368, "c": 5.599}, "sites": [["Ca", "4c", 0.0365, 0.25, 0.1259], ["Ag", "8d", 0.1749, 0.057, 0.5976], ["Zn", "4c", 0.3811, 0.25, 0.8702]], "relaxed_in": "r²SCAN", "starting_structure": "a guess, made by putting other elements into another crystal's structure, and relaxing or resizing it with learned potentials"}, "values": {"sites": {"Ca": {"Vzz_1e21_V_per_m2": 1.69, "asymmetry": 0.74, "isotope": "43Ca", "quadrupole_coupling_size_MHz": 1.67, "highest_NQR_line_MHz": 0.336}, "Ag": {"Vzz_1e21_V_per_m2": -6.24, "asymmetry": 0.89}, "Zn": {"Vzz_1e21_V_per_m2": 4.1, "asymmetry": 0.14, "Vzz_axis": "at 60° to its shortest bond (to Ag)", "isotope": "67Zn", "quadrupole_coupling_size_MHz": 12.1, "highest_NQR_line_MHz": 3.62}}}, "ground_state": {"method": "r²SCAN", "program": "dft", "energy_above_hull_meV_per_atom": 1, "magnetic_order": "none"}, "notes_on_the_results": {"notes": ["Among the atoms of Zn, Vzz lies along 2 different directions.", "At Ca and Ag, a coarser mesh of k-points may change the gradient by up to a quarter, or by 0.04 × 10²¹ V/m² where it is small.", "Where the asymmetry is near 1, Vzz's sign and axis say little."]}, "run_times": {"this_property": ["r²SCAN single point with electric field gradients, 2 runs (16 atoms): 16 s (280 k-points) and 26 s (576 k-points) on 16 vCPUs (AMD EPYC)."]}}